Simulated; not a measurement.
{"title": "On β-ZrF₄(100), one Zr atom takes 2 PMe₃", "sort": "ligand addition", "process": "A model of a step in thermal atomic layer etching. Materials and reagents are varied systematically, so this pair needn't be a known or workable etch.", "surface": "β-ZrF₄(100). The reacting atom is one of the top Zr atoms, chosen for its low coordination. It starts with 6 F as neighbours, of which 1 F is terminal.", "notation": "Each energy is that of its equation's right side less the left, so it's negative where energy is released. What isn't in square brackets is a gas. PMe₃ is trimethylphosphine.", "series": [{"series": "On fluorides and fluorinated surfaces, a metal atom takes 2 PMe₃", "what_changes": "the surface", "here": "β-ZrF₄(100)"}, {"series": "On surfaces of ZrF₄, a metal atom takes 2 PMe₃", "what_changes": "the face or the site", "here": "β-ZrF₄(100)"}, {"series": "On β-ZrF₄(100), one Zr atom takes 2 of a neutral base", "what_changes": "the ligand", "here": "PMe₃"}, {"series": "On β-ZrF₄(100), one Zr atom takes one PMe₃ after another", "what_changes": "their number", "here": 2}], "method": {"slab": "The slab was cut from the crystal, at r²SCAN+rVV10's lattice, as a stoichiometric and nonpolar one whose ending the learned potential PET-MAD chose. Both its sides were relaxed in r²SCAN+rVV10 before its lowest atoms were held. For this record DFT relaxed all but the 54 held atoms of the slab's 160 (Zr₃₂F₁₂₈), in a periodic cell of 12.59 by 12.59 Å at 75° (1.54 nm²) that is 32.5 Å high.", "dft": "Plane-wave PAW DFT in our DFT code, with a cutoff of 570 eV (around which the plane waves fade out), the Γ point alone, Gaussian smearing of 0.02 eV and a dipole correction. Each gas is one molecule in a box, at the same cutoff. Structures were converged on r²SCAN+rVV10's own forces, to 0.03 eV/Å unless a doubt says otherwise, by our optimiser, in which a learned potential only chooses the next point. Each energy is then a single point with a search for lower electronic states, magnetic ones included. The values in HSE06-D3(BJ), rev-vdW-DF2, RPBE and ωB97M-V are such single points on r²SCAN+rVV10's structures, and not those methods' own minima or saddles. RPBE has no dispersion term, so can put a state that dispersion binds, as it does a large adsorbed molecule, far too high.", "search": "Each changed surface was searched with the potential PET-MAD-S 1.6, learned from r²SCAN without spin, with D3(BJ) added, in 144 to 480 relaxations from random starts, short hot dynamics, ligands placed anew and hops of anions. Only forms in which every ligand is whole and bonded to the reacting atom, and no other metal atom has moved by over 1.6 Å, were counted. Those counts include a deeper search, from new starts and with more moves of anions, for the surface with 2 PMe₃ on its Zr atom and the surface without its Zr atom and 4 F. The vacancy was also searched without the limit on moves, which gained 0.1 eV at most. Molecules' shapes and spins were searched with the learned potential OrbMol-v2. DFT relaxed the lowest one or few of each, and its own lowest is given. A lower form may exist.", "crystal": "The bulk crystal is ZrF₄ in the space group C2/c, relaxed in r²SCAN+rVV10, with a 3×3×4 mesh of k-points."}, "known_errors": ["This sort of step hasn't been checked against measurements on surfaces.", "A search with twice the effort and another seed led DFT to a form of one of the changed surfaces over 0.1 eV lower in 11 of 46 repeated cases (by up to 1.33 eV). Those repeats were made without any deeper search. On halides, slabs with 1.5 to 2.1 times the atoms changed 12 cases' energies by 0.076 eV on average (2.1% of their mean size), and by at most 0.22. VASP, on the same structures and where it found the same total moments, changed 26 cases' energies by 0.035 eV on average (1.3% of their mean size), and by at most 0.18. A finer k-mesh changed 24 cases' energies by 0.007 eV on average (0.2% of their mean size), and by at most 0.08.", "With two or more ligands on the atom, one search alone can miss a far lower form. ", "Molecules and crystals passed our check of the changes between like cases, against measured or tabulated enthalpies, which include the vibrations that these energies lack. r²SCAN+rVV10's mean errors, with their shares of the enthalpies' mean size, were 0.17 eV (5%) for 19 sublimations of halides, 0.10 eV (9%) for 13 gaseous dimers and adducts, 0.31 eV (33%) for 9 gas reactions that each exchange two to four F for Cl (half of it from InF₃ alone) and 0.33 eV (35%) for 4 reactions that form gaseous acetylacetonates. In the first two groups its values mostly lie above the enthalpies. On r²SCAN+rVV10's structures the four shares were 4, 8, 50 and 52% in HSE06-D3(BJ); 11, 10, 39 and 46% in rev-vdW-DF2; 43, 42, 41 and 53% in RPBE; 4, 5, 35 and 24% in ωB97M-V.", "Energies are electronic ones, extrapolated to no smearing, with no zero-point, thermal or entropy terms and no spin–orbit coupling. They hold for this slab and coverage, and the slab's size wasn't varied for this case.", "These are differences between minima. No barrier was calculated, nor any decomposition of the ligands, and each gas is the one written molecule, though some would condense or form larger ones."], "values": [{"quantity": "energy to take up the last ligand", "definition": "[the surface with 1 PMe₃ on its Zr atom] + PMe₃ → [the surface with 2 PMe₃ on its Zr atom]", "eV": {"r²SCAN+rVV10": -0.5, "HSE06-D3(BJ)": -0.4, "rev-vdW-DF2": -0.25, "RPBE": 1.13, "ωB97M-V": -0.47}, "agreement": "The 4 methods with dispersion agree on the sign, and span 0.25 eV, or 50% of r²SCAN+rVV10's value. RPBE, without dispersion, has the opposite sign to r²SCAN+rVV10."}, {"quantity": "energy for the atom to leave with its ligands", "definition": "[the surface with 2 PMe₃ on its Zr atom] → [the surface without its Zr atom and 4 F] + ZrF₄(PMe₃)₂", "eV": {"r²SCAN+rVV10": 3.97, "HSE06-D3(BJ)": 3.58, "rev-vdW-DF2": 2.85, "RPBE": -0.55, "ωB97M-V": 3.99}, "agreement": "The 4 methods with dispersion agree on the sign, and span 1.14 eV, or 29% of r²SCAN+rVV10's value. RPBE, without dispersion, has the opposite sign to r²SCAN+rVV10."}, {"quantity": "energy for the atom to leave as its plain halide", "definition": "[the starting surface] → [the surface without its Zr atom and 4 F] + ZrF₄", "eV": {"r²SCAN+rVV10": 3.45, "HSE06-D3(BJ)": 3.1, "rev-vdW-DF2": 2.56, "RPBE": 0.65, "ωB97M-V": 3.49}, "agreement": "The 4 methods with dispersion agree on the sign, and span 0.93 eV, or 27% of r²SCAN+rVV10's value. RPBE, without dispersion, has the same sign as r²SCAN+rVV10."}, {"quantity": "energy of the whole removal from this site", "definition": "[the starting surface] + 2 PMe₃ → [the surface without its Zr atom and 4 F] + ZrF₄(PMe₃)₂", "eV": {"r²SCAN+rVV10": 1.79, "HSE06-D3(BJ)": 1.47, "rev-vdW-DF2": 1.15, "RPBE": -0.01, "ωB97M-V": 1.92}, "agreement": "The 4 methods with dispersion agree on the sign, and span 0.77 eV, or 43% of r²SCAN+rVV10's value."}, {"quantity": "energy of the whole removal from the bulk crystal", "definition": "[one Zr atom's share of the bulk crystal] + 2 PMe₃ → ZrF₄(PMe₃)₂", "eV": {"r²SCAN+rVV10": 0.93, "HSE06-D3(BJ)": 0.66, "rev-vdW-DF2": 0.48, "RPBE": -0.28, "ωB97M-V": 1.05}, "agreement": "The 4 methods with dispersion agree on the sign, and span 0.57 eV, or 61% of r²SCAN+rVV10's value. RPBE, without dispersion, has the opposite sign to r²SCAN+rVV10."}], "notes": ["In the search for the surface with 2 PMe₃ on its Zr atom, the learned potential met a form 1.08 eV below its own lowest, in which a ligand broke up or bonded to another atom than a metal's, and which DFT didn't calculate. That form was passed over, so the state may be metastable."], "states": {"about": "All of these are r²SCAN+rVV10's, unless a key names another method. An atom's number is its place in the cell, and a bonded neighbour is any atom within about 1.3 times the sum of the covalent radii. A slab's gap and edges are those of the whole thin slab at its k-points, surface states and underside included, so they aren't the material's own. Where a molecule has no bound empty level, its LUMO is a state of its box. The dipole is the whole cell's, and is positive where its positive end is on top. Numbers differ from state to state. Positions are those of the reacting atom, its ligands and their bonded neighbours, or of the atoms around a vacancy, with the vacuum along +z.", "each": [{"state": "the starting surface", "formula": "Zr₃₂F₁₂₈", "bonded_neighbours_Å": {"Zr25": "F143 1.87, F133 2.02, F110 2.03, F119 2.04, F124 2.05, F116 2.12"}, "bonds_that_tie_it_to_the_surface_Å": {"Zr25": [2.02, 2.03, 2.04, 2.05, 2.12]}, "bader_charges_e": {"Zr25": 2.88}, "gap_eV": {"r²SCAN+rVV10": 5.56, "HSE06-D3(BJ)": 7.06}, "band_edges_from_the_vacuum_eV": {"r²SCAN+rVV10": {"highest_filled": -10.82, "lowest_empty": -5.26}, "HSE06-D3(BJ)": {"highest_filled": -11.98, "lowest_empty": -4.92}}, "dipole_e_Å": 0.01, "positions_Å": "Zr25 15.18 11.83 17.91; F110 17.09 11.22 18.23; F116 15.98 12.85 16.23; F119 13.26 11.81 17.20; F124 15.23 10.32 16.52; F133 14.82 13.74 18.44; F143 14.66 11.03 19.52"}, {"state": "the surface with 1 PMe₃ on its Zr atom", "formula": "Zr₃₂PC₃H₉F₁₂₈", "other_starts_relaxed_by_dft_lie_higher_by_eV": [0.0, 0.18, 0.29], "bonded_neighbours_Å": {"Zr25": "F143 1.90, F133 2.08, F119 2.08, F110 2.08, F124 2.12, F116 2.14, P161 2.75"}, "bonds_that_tie_it_to_the_surface_Å": {"Zr25": [2.08, 2.08, 2.08, 2.12, 2.14]}, "ligands'_bonds_to_metal_atoms_Å": ["PMe₃: P161–Zr25 2.75"], "rise_from_its_starting_place_Å": 0.06, "bader_charges_e": {"Zr25": 2.78, "P161": 1.7, "sum over the ligands": 0.27}, "gap_eV": {"r²SCAN+rVV10": 3.04, "HSE06-D3(BJ)": 4.0}, "dipole_e_Å": 0.95}, {"state": "the surface with 2 PMe₃ on its Zr atom", "formula": "Zr₃₂P₂C₆H₁₈F₁₂₈", "bonded_neighbours_Å": {"Zr25": "F143 1.93, F119 2.09, F110 2.11, F133 2.20, F116 2.22, F124 2.22, P174 2.87, P161 2.89"}, "bonds_that_tie_it_to_the_surface_Å": {"Zr25": [2.09, 2.11, 2.2, 2.22, 2.22]}, "ligands'_bonds_to_metal_atoms_Å": ["PMe₃: P161–Zr25 2.89", "PMe₃: P174–Zr25 2.87"], "rise_from_its_starting_place_Å": 0.24, "bader_charges_e": {"Zr25": 2.71, "P161": 1.65, "P174": 1.66, "sum over the ligands": 0.44}, "gap_eV": {"r²SCAN+rVV10": 2.74, "HSE06-D3(BJ)": 3.64}, "band_edges_from_the_vacuum_eV": {"r²SCAN+rVV10": {"highest_filled": -6.31, "lowest_empty": -3.58}, "HSE06-D3(BJ)": {"highest_filled": -6.85, "lowest_empty": -3.22}}, "dipole_e_Å": 1.44, "positions_Å": "Zr25 15.18 11.72 18.14; F110 17.19 11.08 18.24; F116 16.10 12.96 16.55; F119 13.27 11.69 17.31; F124 15.31 10.55 16.26; F133 14.40 13.76 18.35; F143 14.97 9.86 18.64; P161 16.64 13.23 20.12; C162 18.05 12.42 20.93; C163 15.86 14.17 21.48; C164 17.42 14.61 19.21; H165 17.74 11.52 21.47; H166 18.52 13.12 21.63; H167 18.79 12.13 20.19; H168 15.50 13.53 22.28; H169 16.61 14.86 21.89; H170 15.04 14.77 21.09; H171 17.76 14.27 18.24; H172 16.70 15.41 19.09; H173 18.28 14.99 19.77; P174 13.80 11.27 20.62; C175 12.83 9.72 20.63; C176 12.73 12.47 21.48; C177 15.03 10.74 21.87; H178 12.01 9.75 19.93; H179 12.45 9.56 21.64; H180 13.49 8.90 20.36; H181 12.46 12.10 22.47; H182 11.82 12.59 20.88; H183 13.21 13.44 21.56; H184 15.65 11.55 22.24; H185 14.51 10.28 22.71; H186 15.67 9.99 21.41"}, {"state": "PMe₃", "formula": "PC₃H₉", "bader_charges_e": {"P1": 1.6}}, {"state": "the surface without its Zr atom and 4 F", "formula": "Zr₃₁F₁₂₄", "other_starts_relaxed_by_dft_lie_higher_by_eV": [0.0, 0.06, 0.11, 0.2], "bonded_neighbours_Å": {"F121": "Zr27 1.91", "F129": "Zr24 1.89", "F109": "Zr21 1.89", "Zr24": "F139 1.89, F129 1.89, F114 2.02, F115 2.12, F140 2.15, F120 2.17", "Zr21": "F109 1.89, F137 1.89, F138 2.05, F110 2.08, F112 2.13, F124 2.15", "Zr23": "F144 1.86, F111 2.04, F113 2.07, F116 2.07, F132 2.08, F123 2.09", "Zr26": "F89 2.03, F69 2.04, F120 2.05, F91 2.05, F67 2.09, F131 2.10, F128 2.11", "F116": "Zr23 2.07, Zr7 2.21"}, "gap_eV": {"r²SCAN+rVV10": 5.34, "HSE06-D3(BJ)": 6.87}, "dipole_e_Å": -0.05, "positions_Å": "Zr21 18.72 9.60 18.00; Zr23 11.12 11.19 16.97; Zr24 13.94 15.61 17.89; Zr26 16.74 14.57 15.05; F109 17.22 10.01 19.06; F116 12.07 10.85 15.17; F121 15.20 10.43 16.27; F129 13.27 13.93 18.42"}, {"state": "ZrF₄(PMe₃)₂", "formula": "ZrP₂C₆H₁₈F₄", "bonded_neighbours_Å": {"Zr1": "F5 1.93, F4 1.93, F2 1.96, F3 1.97, P19 2.86, P6 2.86"}, "bader_charges_e": {"Zr1": 2.69, "F2": -0.75, "F3": -0.75, "F4": -0.72, "F5": -0.72, "P6": 1.66, "P19": 1.66}, "homo_lumo_gap_eV": {"r²SCAN+rVV10": 4.85, "HSE06-D3(BJ)": 5.75}, "positions_Å": "Zr1 11.05 8.24 10.73; F2 9.75 6.78 10.61; F3 11.47 10.14 10.42; F4 11.45 8.14 12.62; F5 12.51 7.44 9.75; P6 8.77 9.69 11.65; C7 9.24 10.45 13.24; C8 7.19 8.87 12.04; C9 8.27 11.15 10.67; H10 9.49 9.67 13.95; H11 8.44 11.08 13.64; H12 10.14 11.06 13.08; H13 6.47 9.55 12.48; H14 7.38 8.04 12.73; H15 6.77 8.44 11.12; H16 7.81 10.83 9.73; H17 7.56 11.77 11.21; H18 9.16 11.72 10.43; P19 9.88 8.48 8.13; C20 10.65 7.20 7.08; C21 8.11 8.07 8.00; C22 10.05 10.00 7.14; H23 10.51 6.23 7.56; H24 11.72 7.39 7.02; H25 10.21 7.19 6.08; H26 7.79 7.96 6.96; H27 7.50 8.85 8.47; H28 7.93 7.14 8.54; H29 9.65 9.87 6.13; H30 11.10 10.26 7.08; H31 9.53 10.82 7.64"}, {"state": "ZrF₄", "formula": "ZrF₄", "bonded_neighbours_Å": {"Zr1": "F5 1.90, F3 1.90, F2 1.90, F4 1.90"}, "bader_charges_e": {"Zr1": 2.75, "F5": -0.69}}]}, "run_times": ["r²SCAN+rVV10 relaxation in our DFT code, with the learned potential PET-MAD choosing the steps, 16 runs (155 to 186 atoms): 52 to 242 s each on 16 vCPUs (AMD EPYC, Intel Xeon).", "r²SCAN+rVV10 single point in our DFT code, with a search for lower electronic states, 16 runs (155 to 186 atoms): 105 to 318 s each on 16 vCPUs (AMD EPYC, Intel Xeon).", "search for low forms with the learned potential PET-MAD and D3(BJ), 5 runs (155 to 186 atoms): 2,360 to 7,095 s each on 16 vCPUs (AMD EPYC, Intel Xeon).", "search for low forms with the learned potential PET-MAD and D3(BJ), 3 runs (155 to 160 atoms): 2,904 to 3,748 s each on 32 vCPUs (AMD EPYC).", "rev-vdW-DF2 single point in our DFT code, with a search for lower electronic states, 5 runs (155 to 186 atoms): 51 to 94 s each on 16 vCPUs (AMD EPYC).", "RPBE single point in our DFT code, with a search for lower electronic states, 5 runs (155 to 186 atoms): 42 to 94 s each on 16 vCPUs (AMD EPYC).", "HSE06-D3(BJ) single point in our DFT code, with a search for lower electronic states, 2 runs (155 to 160 atoms): 21 to 23 s each on one H200.", "ωB97M-V single point in our DFT code, with a search for lower electronic states (160 atoms): 59 s on one H200.", "HSE06-D3(BJ) single point in our DFT code, with a search for lower electronic states, 2 runs (173 to 186 atoms): 688 to 1,185 s each on 16 vCPUs (AMD EPYC, Intel Xeon).", "a run of our DFT code that needed more memory, 2 runs (173 to 186 atoms): 1,210 to 1,819 s each on 16 vCPUs (AMD EPYC, Intel Xeon).", "ωB97M-V single point in our DFT code, with a search for lower electronic states, 2 runs (173 to 186 atoms): 2,469 to 2,771 s each on 32 vCPUs (AMD EPYC 9755).", "search for a molecule's low forms with the learned potential OrbMol-v2, 3 runs (5 to 31 atoms): 13 to 133 s each on 8 vCPUs (AMD EPYC, Intel Xeon).", "r²SCAN+rVV10 relaxation of a molecule in our DFT code, with the learned potential OrbMol-v2 choosing the steps, 3 runs (5 to 31 atoms): 17 to 100 s each on 16 vCPUs (AMD EPYC, Intel Xeon).", "r²SCAN+rVV10 single point of a molecule in our DFT code, with a search for lower electronic states, 2 runs (5 to 13 atoms): 38 to 44 s each on 8 vCPUs (AMD EPYC).", "rev-vdW-DF2 single point of a molecule in our DFT code, with a search for lower electronic states, 2 runs (5 to 13 atoms): 20 to 22 s each on 8 vCPUs (AMD EPYC).", "RPBE single point of a molecule in our DFT code, with a search for lower electronic states, 2 runs (5 to 13 atoms): 12 to 13 s each on 8 vCPUs (AMD EPYC).", "HSE06-D3(BJ) single point of a molecule in our DFT code, with a search for lower electronic states (13 atoms): 32 s on 8 vCPUs (AMD EPYC).", "ωB97M-V single point of a molecule in our DFT code, with a search for lower electronic states (13 atoms): 83 s on 8 vCPUs (AMD EPYC).", "HSE06-D3(BJ) single point in our DFT code, with a search for lower electronic states (155 atoms): 22 s on one H100.", "ωB97M-V single point in our DFT code, with a search for lower electronic states, 2 runs (155 atoms): 62 to 63 s each on one H100.", "r²SCAN+rVV10 single point of a molecule in our DFT code, with a search for lower electronic states (31 atoms): 91 s on 16 vCPUs (Intel Xeon).", "rev-vdW-DF2 single point of a molecule in our DFT code, with a search for lower electronic states (31 atoms): 72 s on 16 vCPUs (AMD EPYC 9755).", "RPBE single point of a molecule in our DFT code, with a search for lower electronic states (31 atoms): 20 s on 16 vCPUs (AMD EPYC).", "HSE06-D3(BJ) single point of a molecule in our DFT code, with a search for lower electronic states (31 atoms): 132 s on 16 vCPUs (AMD EPYC).", "ωB97M-V single point of a molecule in our DFT code, with a search for lower electronic states (31 atoms): 837 s on 16 vCPUs (Intel Xeon).", "HSE06-D3(BJ) single point of a molecule in our DFT code, with a search for lower electronic states (5 atoms): 12 s on one H200.", "ωB97M-V single point of a molecule in our DFT code, with a search for lower electronic states (5 atoms): 14 s on one H200.", "r²SCAN+rVV10 single point of the bulk crystal in our DFT code, with a search for lower electronic states (30 atoms): 18 s on 16 vCPUs (AMD EPYC).", "rev-vdW-DF2 single point of the bulk crystal in our DFT code, with a search for lower electronic states (30 atoms): 11 s on 16 vCPUs (AMD EPYC).", "RPBE single point of the bulk crystal in our DFT code, with a search for lower electronic states (30 atoms): 10 s on 16 vCPUs (AMD EPYC).", "HSE06-D3(BJ) single point of the bulk crystal in our DFT code, with a search for lower electronic states (30 atoms): 23 s on one H200.", "ωB97M-V single point of the bulk crystal in our DFT code, with a search for lower electronic states (30 atoms): 36 s on one H200."]}